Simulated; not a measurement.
{"formula": "K2CuCl3", "space_group": "Pnma", "property": "refractive index and optical absorption", "method": {"name": "r²SCAN+rVV10 by independent particles, moved to HSE06's gap, without excitons, local fields, phonons or spin–orbit coupling", "program": "dft", "known_error": "In our tests on 54 crystals with direct gaps over 1.2 eV, it missed the refractive index measured below the gap by 3% on average, while Abbe numbers were about a quarter too high, and absorption near the edge was often only half the measured."}, "notes": ["The onsets rest on HSE06's gap, which is too narrow in such halides, and leave out excitons, which lower a real edge and so take back part of that error. In our tests on five, that gap lay from 1.5 eV under the measured edge of absorption to 0.3 above it.", "The remaining notes are on the crystal's structure and ground state.", "r²SCAN+rVV10 puts Cu's and Ag's filled d levels too high, so such a compound's gap is typically 1 to 2 eV too narrow, and can close."], "caution": "Some of these results are doubtful; see the notes after them.", "values": {"refractive_index_at_long_wavelengths": 1.68, "electronic_permittivity": 2.82, "refractive_index_at_589_nm": 1.7, "refractive_index_at_589_nm_by_polarisation": {"along a": 1.69, "along b": 1.72, "along c": 1.69}, "birefringence_at_long_wavelengths": 0.027, "birefringence_at_589_nm": 0.034, "abbe_number": 39, "onset_of_direct_absorption_at_1_per_μm_eV": 4.15, "onset_above_band_gap_eV": 0.07, "onset_of_direct_absorption_at_10_per_μm_eV": 5.17, "direct_absorption_at_589_nm_per_μm": 0, "efficiency_of_an_ideal_solar_cell_0.5_μm_thick_by_direct_absorption_percent": 0.0}, "structure": {"cell": {"a": 11.866, "b": 4.058, "c": 12.431}, "sites": [["K", "4c", 0.0133, 0.25, 0.1746], ["K", "4c", 0.174, 0.25, 0.5189], ["Cu", "4c", 0.2546, 0.25, 0.8014], ["Cl", "4c", 0.1346, 0.25, 0.9484], ["Cl", "4c", 0.2769, 0.25, 0.2107], ["Cl", "4c", 0.4405, 0.25, 0.8604]], "relaxed_in": "r²SCAN+rVV10", "starting_structure": "a calculated one from the Materials Project"}, "ground_state": {"method": "r²SCAN+rVV10", "program": "dft", "energy_above_hull_meV_per_atom": 0, "magnetic_order": "none"}, "notes_on_the_results": {"notes": ["Every transition is moved up by 1.45 eV, which makes the least direct gap 4.07 eV, as in HSE06. That is also its band gap.", "The transition across r²SCAN+rVV10's least direct gap, at Γ, is weak: its Kane energy 2|p|²/m is 0.73 eV, as a mean over polarisations (0.06 along a, 1.7 along b and 0.45 along c). That is summed over the 6 transitions within about 0.03 eV of the lowest. The first transition at that point whose mean Kane energy is 1 eV or more lies 0.93 eV higher.", "Some polarisation reaches 1 per μm at 4.10 eV, and at 4.28 eV all of them do, a spread of 0.19 eV. By axis, it is first reached at 4.28 eV along a, 4.10 eV along b and 4.28 eV along c.", "Up to 11 eV, the mean ε₂, smoothed, has peaks of 0.62 at 5.1 eV, 1.3 at 6.6 eV, 3.4 at 9.6 eV and 4.0 at 10.3 eV.", "The mean indices, the absorption, its onsets and the efficiency are from n and k averaged over the three principal polarisations, whose permittivities are the eigenvalues of the complex tensor. The electronic permittivity is the mean of those eigenvalues in the static limit, and so needn't be the mean index squared.", "Spin–orbit coupling, which is left out, narrows the band gap by 0.06 eV, and may move the onsets by as much."]}, "run_times": {"this_property": ["HSE06 single point with band energies (24 atoms, 24 k-points, bands at 5 k-points): 54 s on 32 vCPUs (AMD EPYC).", "r²SCAN+rVV10 single point with independent-particle optics, 2 runs (24 atoms, 32 k-points): 65 s (1 k-point for the optics, 48 empty bands) and 17 min (109 empty bands) on 4 vCPUs (AMD EPYC).", "Together these used 1.7 vCPU-hours."]}}